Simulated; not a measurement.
{"formula": "Y3GeOS", "space_group": "P2_1/m", "property": "band gap", "method": {"name": "HSE06, without phonons or spin–orbit coupling", "program": "dft", "known_error": "In our tests HSE06 closed several narrow gaps, of up to 0.3 eV, and an optical one of 0.75 eV. A zero can also be false where the real crystal has a lower symmetry."}, "notes": ["The calculation keeps the crystal's symmetry, so it could miss a gap that needs orbitals or charges to order, or atoms to pair."], "structure": {"cell": {"a": 8.164, "b": 3.933, "c": 8.581, "beta": 100.99}, "sites": [["Y", "2e", 0.0928, 0.25, 0.3285], ["Y", "2e", 0.3246, 0.25, 0.9903], ["Y", "2e", 0.5999, 0.25, 0.355], ["Ge", "2e", 0.6685, 0.25, 0.7122], ["O", "2e", 0.5975, 0.25, 0.0932], ["S", "2e", 0.1511, 0.25, 0.6591]], "relaxed_in": "r²SCAN", "starting_structure": "a calculated one from the Alexandria database"}, "values": {"band_gap_eV": 0.0}, "ground_state": {"method": "r²SCAN", "program": "dft", "energy_above_hull_meV_per_atom": 87, "band_gap_eV": 0.0, "magnetic_order": "none"}, "run_times": {"this_property": ["HSE06 single point with band energies (12 atoms, 72 k-points, bands at 8 k-points): 39 s on 16 vCPUs (AMD EPYC)."]}}